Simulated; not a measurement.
{"formula": "AgAlSeS", "space_group": "I2_12_12_1", "property": "lattice thermal conductivity", "of": {"temperature_K": 600}, "method": {"name": "the phonons' Boltzmann equation with three-phonon, four-phonon and isotope scattering, and wave-like tunnelling between branches, on forces from r²SCAN", "program": "The DFT code, phono3py 4.13 and FourPhonon 1.3, with our own scripts for the force constants", "known_error": "In our tests near 300 K, some in PBEsol, crystals that were too anharmonic for this method or had imaginary modes came out at 0.3 to 4 times the measured value."}, "notes": ["Se and S are ordered here on sites with like surroundings, over which a real sample may mix them at random. The conductivity is the ordered model's. Scattering by disorder is left out, so the disordered alloy's may be several times lower, above all where it mixes unlike masses.", "Wavevectors q are in the reciprocal axes of the conventional cell.", "The remaining notes are on the crystal's structure and ground state.", "r²SCAN puts Cu's and Ag's filled d levels too high, so such a compound's gap is typically 0.6 to 1.1 eV too narrow, and can close."], "caution": "Some of these results are doubtful; see the notes after them.", "structure": {"cell": {"a": 5.763, "b": 5.96, "c": 10.63}, "sites": [["Ag", "4c", 0, 0.25, 0.1068], ["Al", "4c", 0, 0.25, 0.6213], ["Se", "4a", 0.2801, 0, 0.25], ["S", "4b", 0.25, 0.5515, 0]], "relaxed_in": "r²SCAN", "starting_structure": "a calculated one from the Open Quantum Materials Database"}, "values": {"conductivity_W_per_m_K": null}, "ground_state": {"method": "r²SCAN", "program": "dft", "energy_above_hull_meV_per_atom": 4, "magnetic_order": "none"}, "notes_on_the_results": {"notes": ["The conductivity isn't settled, since at 600 K the calculated widths of its phonons are on average 11.8% of their frequencies, and we trust this perturbation theory only up to 8%. Without four-phonon scattering, whose calculated rates are unsure once they are so high, the mean width would be 7.8%. The fitted force constants give no imaginary phonon.", "The solution itself came to 0.44 W/(m K), as a mean over directions. That and the figures below may be far off, and count as no values. In our tests, crystals that were too anharmonic mostly came out at 0.4 to 0.9 times their measured conductivities, but CuI at 4 times. The force constants were fitted to the forces in 178 randomly displaced supercells, with Born charges found by perturbation theory with r²SCAN.", "By direction, the solution came to 0.43 W/(m K) along a, 0.46 along b and 0.42 along c.", "The heat capacity is 1.77 MJ/(m³ K). In displacements as large as classical thermal motion's, the cubic forces are 30% of the harmonic ones. The strongest bonds set that figure, which says little of a loosely held atom. Over all the modes, most of which carry little heat, the phonons' widths are on average 11.8% of their frequencies, and would be 7.8% without four-phonon scattering. Four-phonon collisions make 43% of the scattering of those that carry the heat.", "Half of the heat is carried by phonons below 44 cm⁻¹, and nine tenths below 367, in a spectrum that reaches 467 and whose widest gap runs from 282 to 341. Half is carried by free paths of over 1.2 nm, in modes that hold 3.5% of the heat capacity. Half is carried by phonons that are faster than 1.3 km/s, and half by those that live longer than 1.1 ps. These medians follow whichever modes still carry the heat, so more scattering can raise them.", "By frequency, in steps of 50 cm⁻¹ from zero, the shares of the heat are 56, 13, 10, 4, 1, 1, 0, 8 and 4%, with 1% above 450. By branch, counted from the lowest at each wavevector, the first 6 carry 18, 18, 11, 9, 5 and 5%, and the other 18 together 34%.", "These are the 8 modes with the largest shares of the heat on this mesh of 1,210 wavevectors, each with its number of equivalent wavevectors, its frequency, speed and lifetime, and their joint share: branch 1 at q = (0, 1/11, 0), ×2, 11 cm⁻¹, 2.2 km/s, 44 ps, 6.0%; branch 1 at q = (1/11, 1/11, 0), ×4, 12 cm⁻¹, 1.7 km/s, 14 ps, 2.1%; branch 2 at q = (0, 0, 1/5), ×2, 14 cm⁻¹, 1.9 km/s, 12 ps, 1.7%; branch 2 at q = (0, 1/11, 0), ×2, 12 cm⁻¹, 2.2 km/s, 9.3 ps, 1.3%; branch 1 at q = (0, 1/11, 1/5), ×4, 13 cm⁻¹, 1.5 km/s, 8.6 ps, 1.2%; branch 4 at q = (0, 1/11, 1/5), ×4, 35 cm⁻¹, 3.2 km/s, 1.9 ps, 1.2%; branch 2 at q = (1/11, 1/11, 1/5), ×8, 17 cm⁻¹, 1.6 km/s, 4.2 ps, 1.1%; branch 4 at q = (1/11, 0, 1/5), ×4, 34 cm⁻¹, 2.9 km/s, 2.2 ps, 1.1%. The modes nearest Γ also stand for the longer waves that the mesh misses, so their shares, and those of the lowest frequencies, depend on the mesh. The four-phonon rates are sampled at random, so the lifetime and share of a mode that is scattered mostly that way can be far off.", "It would be 53% higher without four-phonon scattering, the same with one isotope of each element, and 1% lower by relaxation times, which treat every collision as resisting the flow. Tunnelling between modes gives 51% of it, or 0.22 W/(m K), which is left out of the shares of the heat above. Our own correction for the longest sound waves, which phono3py's mesh samples poorly, gives 4% of the conductivity. In grains of 100 nm, whose walls scatter every phonon, it is 0.42 W/(m K), or 95% as much. Of the heat in those grains, tunnelling aside, half is carried below 47 cm⁻¹ and nine tenths below 370, and the lowest three branches carry 44%. With the bulk crystal's tunnelling, the conductivity within such a grain is 0.42 W/(m K) along a, 0.43 along b and 0.42 along c. Tunnelling isn't calculated again for the mean values without four-phonon scattering, with one isotope of each element and in grains, but is held at 0.22 W/(m K).", "By the fitted force constants, the lowest optical mode at Γ is 20 cm⁻¹, with 76% of its kinetic energy on Ag and 15% on Se; and the lowest mode of the waves that double the cell, at the zone-boundary point q = (0, 0, 1), is 27 cm⁻¹, with 74% of its kinetic energy on Ag and 24% on Se. Under 40 cm⁻¹ the fit can be off by tens of cm⁻¹, and can hide a weak instability.", "At 600 K its phonons are strongly damped. Heat then also shifts their frequencies, which is left out, and can change the value by a third or more.", "A separate calculation of its harmonic spectrum, by frozen waves, found no imaginary mode at its own wavevectors."]}, "run_times": {"this_property": ["Drawing of randomly displaced supercells: 1 s on 4 vCPUs (Intel Xeon).", "r²SCAN single point, 96 runs: from 10 s (40 atoms, 9 k-points) to 18 s (40 atoms, 12 k-points) on 16 vCPUs (AMD EPYC), summing to 21 min.", "r²SCAN single point, 86 runs: from 14 s (24 atoms, 9 k-points) to 35 s (40 atoms, 6 k-points) on 4 vCPUs (AMD EPYC), summing to 34 min.", "r²SCAN DFPT permittivity and Born charges with their ground state (8 atoms, 75 k-points, further k-points of its own for the field's response): 32 s on 16 vCPUs (AMD EPYC).", "phono3py and FourPhonon, phonon Boltzmann transport with three-phonon scattering and randomly sampled four-phonon processes, after a fit of force constants to given forces (8 atoms, 1,210 three-phonon q-points): 4.5 min on 16 vCPUs (AMD EPYC).", "Together these used 9.2 vCPU-hours."]}}